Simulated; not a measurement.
{"formula": "K2BaSnSb2", "space_group": "Pmc2_1", "property": "Bader charges", "method": {"name": "r²SCAN+rVV10, with Bader's analysis of the density", "program": "our DFT code", "known_error": "In our tests on over 100 crystals, our DFT code's and VASP's mean charges of an element differed by 0.01 e in the median, and by about 0.3 e at most, in perchlorates, where our DFT code's match a calculation with all the electrons."}, "notes": ["Sites are numbered by element in the order of the structure's list, and are given only where an element's atoms differ by 0.05 e or more.", "A Bader charge is not an oxidation state: in a salt it's usually smaller, and in an alloy it also counts how the atoms share the space.", "Our own script averages the atoms' charges, and gives any maximum of the density on a bond between two like atoms of a non-metal or metalloid to those atoms.", "The values leave out spin–orbit coupling.", "The remaining notes are on the crystal's structure and ground state.", "The ground state's two gaps alone don't show whether spin–orbit coupling has inverted the bands.", "With spin–orbit coupling a gap in r²SCAN+rVV10 is usually too narrow, unless the bands are inverted, so it needn't be nearer the real one than the gap without."], "caution": "The crystal's structure or ground state is in some doubt; see the notes after the results.", "values": {"mean_charges_e": {"K": 0.74, "Ba": 1.26, "Sn": -0.11, "Sb": -1.32}, "charges_of_unlike_sites_e": {"Sb1": -1.22, "Sb2": -1.42}, "mean_basin_volumes_Å3": {"K": 24.7, "Ba": 30.6, "Sn": 37.4, "Sb": 53.8}}, "structure": {"cell": {"a": 4.649, "b": 9.752, "c": 9.923}, "sites": [["K", "2a", 0, 0.1981, 0], ["K", "2b", 0.5, 0.084, 0.3232], ["Ba", "2a", 0, 0.439, 0.431], ["Sn", "2b", 0.5, 0.286, 0.7375], ["Sb", "2a", 0, 0.1396, 0.6066], ["Sb", "2b", 0.5, 0.4288, 0.1584]], "relaxed_in": "r²SCAN+rVV10", "starting_structure": "a calculated one, made by putting other elements into a structure from the Materials Project or the Crystallography Open Database and relaxing it with the learned potential PET-OMat"}, "ground_state": {"method": "r²SCAN+rVV10", "program": "our DFT code", "energy_above_hull_meV_per_atom": 24, "magnetic_order": "none"}, "notes_on_the_results": {"notes": ["The remaining notes are on the crystal's structure and ground state.", "In r²SCAN+rVV10, a gap as narrow as this crystal's is often half the real one, or less."]}, "run_times": {"this_property": ["Our DFT code, r²SCAN+rVV10 single point with Bader charges (12 atoms, 90 k-points): 64 s on 4 vCPUs (Intel Xeon)."]}}